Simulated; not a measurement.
{"formula": "Y4SiBiSe2", "space_group": "P2/m", "property": "plasma frequency and Fermi velocity", "method": {"name": "r²SCAN+rVV10", "program": "The DFT code and BoltzTraP2 26.3.1", "known_error": "In our tests on 28 metals, its plasma frequencies missed the measured ones by 13% in the median and were mostly too high, most of all in the magnets Fe and FeSn, at 1.7 and 2.6 times the measured."}, "notes": ["BoltzTraP2 interpolated the bands from 732 irreducible k-points. The sums over the Fermi surface are at 300 K, without spin–orbit coupling. The plasma frequency is Drude's, unscreened. All electrons are taken to have one mean free path λ, which isn't calculated. Correlations that make electrons heavier are left out."], "values": {"plasma_frequency_eV": 3.61, "rms_fermi_velocity_1e5_m_per_s": 7.2, "resistivity_times_mean_free_path_1e-16_ohm_m2": 27.5, "lowest_plasma_frequency_eV": 3.39, "highest_plasma_frequency_eV": 3.76, "resistivity_times_mean_free_path_along_best_axis_1e-16_ohm_m2": 25.9, "resistivity_times_mean_free_path_along_worst_axis_1e-16_ohm_m2": 29.7}, "structure": {"cell": {"a": 7.217, "b": 4.186, "c": 7.32, "beta": 109.51}, "sites": [["Y", "2m", 0.2506, 0, 0.7679], ["Y", "2n", 0.2423, 0.5, 0.2334], ["Si", "1a", 0, 0, 0], ["Bi", "1f", 0, 0.5, 0.5], ["Se", "1e", 0.5, 0.5, 0], ["Se", "1g", 0.5, 0, 0.5]], "relaxed_in": "r²SCAN+rVV10", "starting_structure": "a calculated one from the Alexandria database"}, "ground_state": {"method": "r²SCAN+rVV10", "program": "dft", "energy_above_hull_meV_per_atom": 62, "magnetic_order": "none"}, "notes_on_the_results": {"notes": ["The plasma frequency is 3.76 eV along b, 3.65 at 5° from a and 3.39 at 5° from the normal to the ab plane, with a root mean square of 3.61. On their own k-mesh, these sums have 0.25 states per eV and atom at the Fermi level.", "The resistivity times λ is 25.9 × 10⁻¹⁶ Ω m² along b, 27.2 at 6° from a and 29.7 at 6° from the normal to the ab plane, with a harmonic mean of 27.5."]}, "run_times": {"this_property": ["r²SCAN+rVV10 single point with band energies, 5 runs (8 atoms, 240 k-points): from 7 s (bands at 104 k-points) to 19 s (bands at 732 k-points) on 16 vCPUs (AMD EPYC), summing to 64 s.", "BoltzTraP2, band interpolation and Boltzmann transport, 3 runs (8 atoms, 3 bands): from 4 s (104 irreducible k-points) to 5 s (732 irreducible k-points) on 4 vCPUs (Intel Xeon), summing to 14 s.", "Together these used 18 vCPU-minutes."]}}